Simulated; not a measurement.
{"formula": "PdSO4", "space_group": "C2/c", "property": "lattice thermal conductivity", "of": {"temperature_K": 600}, "method": {"name": "the phonons' Boltzmann equation with three-phonon, four-phonon and isotope scattering, and wave-like tunnelling between branches, on forces from r²SCAN", "program": "The DFT code, phono3py 4.13 and FourPhonon 1.3, with our own scripts for the force constants", "known_error": "In our test of r²SCAN near 300 K on 7 crystals with such strongly damped phonons, it was typically a factor of 1.4 from the measured value, and mostly too low."}, "notes": ["The crystal is taken as perfectly ordered, and any mixing of its elements on one kind of site, as in a solid solution, would usually lower the conductivity, and greatly if their masses differ widely.", "The conductivity is a mean over directions, for the perfect lattice as it is at 0 K, whether or not that survives to this temperature.", "The force constants were fitted to the forces in 118 randomly displaced supercells, with Born charges found by perturbation theory with r²SCAN.", "The strongest bonds set the cubic forces' share, which says little of a loosely held atom.", "The carriers' medians are weighted by the heat that each mode carries, and that of the free path needn't be the product of the other two. These medians follow whichever modes still carry the heat, so more scattering can raise them.", "The carriers' speed along a direction is only its part that way, and the figures that name no direction are of the mean.", "Branches are counted from the lowest at each wavevector.", "The phonons' mesh has 686 wavevectors, and a listed mode's share of the heat is that of all its equivalent wavevectors together. The modes nearest Γ also stand for the longer waves that the mesh misses, so their shares, and those of the lowest frequencies, depend on the mesh. The four-phonon rates are sampled at random, so the lifetime and share of a mode that is scattered mostly that way can be far off.", "Tunnelling between branches is in the conductivity, and is left out of the shares of the heat and of the medians.", "The grains' walls are taken to scatter every phonon. The values by axis within one grain have the bulk crystal's tunnelling.", "An element's sites are numbered in the order in which the structure lists them.", "Wavevectors q are in the reciprocal axes of the conventional cell.", "The remaining notes are on the crystal's structure and ground state.", "In our tests on compounds of Rh, Ir, Pd, Pt or Au with oxygen or a halogen, the gap in r²SCAN was typically 30 to 50% narrower than HSE06's, which may itself be too wide."], "caution": "Some of these results are doubtful; see the notes after them.", "values": {"conductivity_W_per_m_K": 3.3, "conductivity_by_axis_W_per_m_K": {"a": 4.2, "b": 1.7, "c": 4.1}, "principal_conductivities_W_per_m_K": [1.7, 3.5, 4.6], "isotopically_pure_conductivity_W_per_m_K": 3.3, "conductivity_in_100_nm_grains_W_per_m_K": 2.6, "conductivity_by_axis_within_one_100_nm_grain_W_per_m_K": {"a": 3.3, "b": 1.4, "c": 3.1}, "frequency_below_which_heat_is_carried_in_100_nm_grains_cm-1": {"50%": 58, "90%": 188}, "percent_of_heat_by_the_lowest_three_branches_in_100_nm_grains": 64, "lattice_thermal_diffusivity_mm2_per_s": 1.3, "isochoric_heat_capacity_MJ_per_m3_K": 2.51, "heat_carriers": {"median_free_path_nm": 19, "median_speed_km_per_s": 2.7, "median_lifetime_ps": 6.6, "percent_of_heat_capacity_that_carries_half_the_heat": 0.96}, "heat_carriers_along_the_best_direction": {"median_speed_km_per_s": 2.4, "median_lifetime_ps": 8.8, "percent_of_heat_capacity_that_carries_half_the_heat": 0.35}, "heat_carriers_along_the_worst_direction": {"median_speed_km_per_s": 1.6, "median_lifetime_ps": 5.5, "percent_of_heat_capacity_that_carries_half_the_heat": 0.6}, "frequency_below_which_heat_is_carried_cm-1": {"50%": 46, "90%": 162}, "percent_of_heat_by_frequency_cm-1": {"0 to 25": 16, "25 to 50": 37, "50 to 75": 16, "75 to 100": 6, "100 to 125": 8, "125 to 150": 6, "150 to 175": 3, "175 to 200": 2, "200 to 225": 1, "225 to 250": 1, "over 250": 4}, "percent_of_heat_by_branch": {"1": 27, "2": 18, "3": 28, "4": 4, "5": 6, "6": 5, "7 to 36": 13}, "modes_that_carry_the_most_heat": [{"branch": 3, "at": "q = (0, 0, 1/7)", "equivalent_wavevectors": 2, "frequency_cm-1": 28, "speed_km_per_s": 5.5, "lifetime_ps": 46, "percent_of_heat": 5.6}, {"branch": 3, "at": "q = (0, 1/7, 1/7)", "equivalent_wavevectors": 4, "frequency_cm-1": 35, "speed_km_per_s": 4.1, "lifetime_ps": 18, "percent_of_heat": 2.6}, {"branch": 3, "at": "q = (1/7, 0, 0)", "equivalent_wavevectors": 2, "frequency_cm-1": 28, "speed_km_per_s": 5.1, "lifetime_ps": 24, "percent_of_heat": 2.5}, {"branch": 3, "at": "q = (1/7, 1/7, −1/7)", "equivalent_wavevectors": 4, "frequency_cm-1": 51, "speed_km_per_s": 5.1, "lifetime_ps": 8.6, "percent_of_heat": 1.7}, {"branch": 1, "at": "q = (1/7, 0, 0)", "equivalent_wavevectors": 2, "frequency_cm-1": 16, "speed_km_per_s": 2.6, "lifetime_ps": 49, "percent_of_heat": 1.3}, {"branch": 1, "at": "q = (0, 1/7, 1/7)", "equivalent_wavevectors": 4, "frequency_cm-1": 15, "speed_km_per_s": 2.4, "lifetime_ps": 29, "percent_of_heat": 1.3}, {"branch": 3, "at": "q = (1/7, 0, −1/7)", "equivalent_wavevectors": 2, "frequency_cm-1": 48, "speed_km_per_s": 5.6, "lifetime_ps": 10, "percent_of_heat": 1.3}, {"branch": 1, "at": "q = (1/7, 1/7, 0)", "equivalent_wavevectors": 4, "frequency_cm-1": 11, "speed_km_per_s": 1.9, "lifetime_ps": 45, "percent_of_heat": 1.3}], "heat_capacity_weighted_anharmonic_linewidth_percent_of_frequency": 5.4, "that_linewidth_without_four_phonon_scattering_percent": 3.2, "cubic_forces_at_classical_thermal_displacements_percent_of_harmonic": 20, "four_phonon_percent_of_heat_carrying_phonons_scattering": 39, "tunnelling_percent_of_conductivity": 14}, "structure": {"cell": {"a": 7.471, "b": 6.02, "c": 7.691, "beta": 99.67}, "sites": [["Pd", "4c", 0.25, 0.25, 0], ["S", "4e", 0, 0.0779, 0.25], ["O", "8f", 0.0135, 0.2173, 0.0932], ["O", "8f", 0.1682, 0.0577, 0.7856]], "relaxed_in": "r²SCAN", "starting_structure": "a calculated one from the Materials Project"}, "ground_state": {"method": "r²SCAN", "program": "dft", "energy_above_hull_meV_per_atom": 9, "magnetic_order": "none"}, "notes_on_the_results": {"notes": ["The direction of the lowest principal value lies along b.", "The conductivity would be 81% higher without four-phonon scattering, and unchanged in the relaxation-time approximation. The rise without four-phonon scattering is more than those collisions' share suggests, partly since it rests on modes with little other scattering, which are sampled coarsely.", "Our own correction for the longest sound waves, which phono3py's mesh samples poorly, gives 11% of the conductivity.", "Tunnelling isn't calculated again for the mean values without four-phonon scattering, with one isotope of each element and in grains, but is held at 0.45 W/(m K).", "By the fitted force constants, the lowest optical mode at Γ is 109 cm⁻¹, with 84% of its kinetic energy on O (78% on O2) and 16% on S; and the lowest mode of the waves that double the cell, at q = (1/2, 1/2, 0), is 18 cm⁻¹, with 46% of its kinetic energy on O (27% on O2 and 19% on O1), 32% on Pd and 21% on S. Under 40 cm⁻¹ the fit can be off by tens of cm⁻¹, and can hide a weak instability.", "At 600 K its phonons are strongly damped. Heat then also shifts their frequencies, which is left out, and can change the value by a third or more.", "In its harmonic spectrum, by frozen waves, a mode at Γ or on the zone's boundary is too soft, beside the calculation's noise, to be sure of its frequency or that it's real.", "The remaining notes are on the crystal's structure and ground state.", "The crystal lies 9 meV per atom above another structure of this formula, one from OQMD in space group P4_2/m."]}, "run_times": {"this_property": ["Drawing of randomly displaced supercells: 2 s on 4 vCPUs (AMD EPYC).", "r²SCAN single point, 94 runs: from 7 s (36 atoms, 18 k-points) to 29 s (60 atoms, 12 k-points) on 16 vCPUs, summing to 19 min.", "r²SCAN single point, 28 runs: from 17 s (36 atoms, 12 k-points) to 27 s (48 atoms, 2×2×2 k-mesh) on 4 vCPUs (AMD EPYC), summing to 10 min.", "r²SCAN DFPT permittivity and Born charges with their ground state (12 atoms, 147 k-points, further k-points of its own for the field's response): 57 s on 4 vCPUs (Intel Xeon 6975P-C).", "phono3py and FourPhonon, phonon Boltzmann transport with three-phonon scattering and randomly sampled four-phonon processes, after a fit of force constants to given forces (12 atoms, 686 three-phonon q-points): 6.8 min on 16 vCPUs (AMD EPYC).", "Together these used 7.6 vCPU-hours."]}}